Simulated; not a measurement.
{"formula": "Zr5NbC6", "space_group": "C2/m", "property": "optical response and colour of a metal", "method": {"name": "r²SCAN", "program": "dft", "known_error": "In our tests on 21 metals, its reflectance near 633 nm missed the measured one by 4 percentage points in the median, but by 19 to 28 in copper, TiN and AuAl₂, and in an earlier test by 38 in VN."}, "notes": ["The spectrum is that of independent particles, without local fields or spin–orbit coupling. The free electrons' damping isn't calculated, but taken as 0.1 eV. The transitions between bands are smeared by 0.1 eV, and their lifetimes, which would smooth peaks and dips, are left out.", "A reflectance is a flat surface's at normal incidence, and the colour is that of its mirror reflection in daylight. They and ε are means over polarisations. The film is free-standing and has that mean ε, and the sunlight is AM1.5G. The sphere is far smaller than the wavelength, and a value for a range is a mean over photon energy.", "The lowest plasmon is taken as the first energy at which ε₁ rises through zero with an ε₂ under 2, or under 5 if that zero is sharp. The strongest peak of energy loss can lie far higher. Over 8 eV ε₁ often grazes zero, so the plasmon can be many eV wide, and another zero could have counted. Its energy hasn't been tested against measurement."], "structure": {"cell": {"a": 5.717, "b": 9.903, "c": 5.718, "beta": 109.47}, "sites": [["Zr", "2a", 0, 0, 0], ["Zr", "4g", 0, 0.3333, 0], ["Zr", "4h", 0, 0.1664, 0.5], ["Nb", "2d", 0, 0.5, 0.5], ["C", "4i", 0.2554, 0, 0.7461], ["C", "8j", 0.2451, 0.3366, 0.7453]], "relaxed_in": "r²SCAN", "starting_structure": "a calculated one from the Alexandria database"}, "values": {"unscreened_plasma_energy_of_free_electrons_eV": 4.35, "least_unscreened_plasma_energy_over_polarisations_eV": 4.24, "polarisation_of_plasmon_and_onset": "none, as they are those of the mean ε", "lowest_plasmon_eV": 16.31, "interband_onset_eV": null, "reflectance_percent": {"450 nm": 41, "550 nm": 41, "633 nm": 42, "650 nm": 43}, "permittivity_at_633_nm": {"ε1": 7.2, "ε2": 14}, "interband_ε2": {"0.5 eV": 9.2, "0.75 eV": 10, "1 eV": 8.3, "1.25 eV": 10, "1.5 eV": 13, "2 eV": 14, "3 eV": 13, "5 eV": 10}, "colour_CIELAB": {"L*": 70, "a*": 1, "b*": 0, "C*": 1}, "sunlight_absorbed_by_an_opaque_piece_percent": 55, "daylight_through_a_10_nm_film_percent": 32, "width_of_hyperbolic_range_eV": 0.0, "absorption_of_a_small_sphere_in_water_um2_per_um3": {"400 to 700 nm": 12, "700 to 1350 nm": 7.3}, "mean_interband_ε2_from_800_to_2500_nm": 10}, "ground_state": {"method": "r²SCAN", "program": "dft", "energy_above_hull_meV_per_atom": 0, "magnetic_order": "none"}, "notes_on_the_results": {"notes": ["The free electrons' plasma energy is 4.35 eV (4.4 at 9° from a, 4.4 nearly perpendicular to the ab plane and 4.2 along b). The mean ε₁ first rises through zero at 1.02 eV, but with an ε₂ of 10 that is too damped to count as a plasmon. The lowest zero that is sharp, or has little loss, is the plasmon at 16.31 eV.", "Up to 8 eV, the mean ε₂ of the transitions between bands has a local peak of 15 at 1.8 eV. It is already over 1 at 0.3 eV, the lowest energy that is looked at, so no onset is given. A clear window, in which it stays under 1 just above the plasmon, is looked for only where the plasmon lies under 5 eV.", "Between 0.5 and 5 eV, a small sphere of it in water absorbs with its most prominent peak at 0.99 eV, where its cross-section for each volume is 10 μm² per μm³ and ε is −1.8 + 10i for the polarisation that absorbs most. By 5 eV that cross-section has risen further, to 44. The sphere's plasmon needs ε₁ near −3.5 and a small ε₂.", "From 6.61 eV to 6.83 eV, ε₁ is negative for one polarisation and positive for another, and that is the widest of several such stretches. But to count as hyperbolic it has to be larger in size than ε₂ in both, and no such range is 0.05 eV wide. Within that stretch it comes nearest at 6.76 eV, where ε is −0.21 + 8.5i at 14° from c and 0.20 + 8.6i along b."]}, "run_times": {"this_property": ["r²SCAN single point with independent-particle optics (12 atoms, 448 k-points, 79 empty bands): 11 min on 16 vCPUs (AMD EPYC)."]}}